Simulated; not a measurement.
{"material": "amorphous Nb₂O₅", "defect": "interstitial B", "method": "These results are calculated by density functional theory, in the hybrid HSE06 unless a key names another functional. The film is modelled by 6 periodic cells, with no surface, which were chosen from 8 for a low energy and a wide gap. First the learned potential PET-MAD-S 1.6 quenched them from the melt at about 60 K/ps, with springs to keep hot anions from pairing. r²SCAN then aged each by keeping whichever of over 100 local disturbances lowered it, and r²SCAN+rVV10 relaxed it to zero stress. Plain r²SCAN then relaxed its atoms once more. Each site is a random hollow of a cell. The film only relaxes about the defect, and isn't melted or annealed with it, so an impurity that was there during growth may be bonded otherwise. The search can move the defect by a bond or more, and to another place at each charge. Our plane-wave PAW DFT code relaxed each charge at fixed volume and spin, first in r²SCAN (500 eV) from distorted starts and from the neighbouring charges' structures, and then in HSE06 (450 eV) from the best of those, at Γ. Spin–orbit coupling and zero-point motion are left out. Charged cells have Kumagai and Oba's correction, and vertical levels that of Gake et al., both in our own code, with the film's dielectric constants from perturbation theory in r²SCAN, at Γ in one to three of its cells.", "known_error": "In our tests, mostly on vacancies, H and main-group guests in oxides and nitrides, a site's thermodynamic level in HSE06 moved by 0.05 eV in VASP at the same structures (root mean square), by 0.2 in a cell four times as large, and by 0.2 with 60% more starts, which moved a mean of six sites by 0.1. Most hardly moved, and a few by 1 eV or more. Those starts moved HSE06's vertical levels by 0.4 eV, and formation energies in both HSE06 and r²SCAN by 0.2, apart from two sites in Si₃N₄. Where we compared them, HSE06's gaps of such cells lay from about 1.5 eV under measured ones (SiO₂ and AlN) to about 1 over (Nb₂O₅), so whether a level near an edge is in a real film's gap isn't settled.", "check_against_measurements": "In HSE06, eleven vertical levels in amorphous oxides were 0.9 eV from measured absorption, photoemission and detrapping energies (root mean square), which misses our bar of 0.6, though an absorption also has the attraction that these leave out. The error in a change was 1.2 eV, against 2.1 for predicting none. HSE06's thermodynamic levels in two silicate glasses failed against redox potentials in melts: under 80% of pairs were in order, and changes were worse than predicting none. A melt compensates each charge and these cells don't, and the errors follow the defect's charge, by about 1 eV for each unit.", "warnings": ["Some of these results are doubtful; see the notes after them."], "definitions": "A level is the Fermi level at which two relaxed charges are equal in energy, whatever barrier lies between them. A vertical level keeps the atoms of its first charge, and has no attraction between electron and hole. Each method's edges are its own highest filled and lowest empty levels of the same cell with nothing added. They can be tail states, and they and the film's own traps can lie on the miscoordinated atoms that a fast quench leaves. U is the level at which a charge gains an electron less that at which it loses one. It is given only at sites where every carrier is on or beside the defect, and the spin on the B changes in both steps with no bond between anions made or broken, so its mean needn't be the difference of the mean levels. A carrier counts as spread if under about half of it lies in a sphere of 15 atoms' volume. So small a cell can't hold a shallow, hydrogen-like state. A state with no unpaired electron is spin-restricted. Each method has its own state of each charge, which is the lowest that it found, except that one with a spread carrier has to be 0.7 eV lower to count, and one with a carrier trapped elsewhere 0.5 eV. Charges that weren't tried can be lower, as the film itself can trap further carriers. A bond is any contact within 0.45 Å of the covalent radii's sum that no third atom bridges at over 80°. Formation energies have the Fermi level at the method's own valence edge, and exchange atoms with α-rhombohedral B. They leave out what the glass itself gained, where undoing the defect shows a gain. If the B held all the change, its formal valence would be the charge. An atom's spin or share is that in its Voronoi cell.", "charges_tried": ["+3", "+2", "+1"], "site": "4 of 6", "place_angstrom": [2.88, 5.25, 7.08], "the_host_cells_atoms_by_number_of_bonds_in_r2scan": {"Nb": {"5": 10, "6": 20}, "O": {"2": 56, "3": 18, "4": 1}}, "structure_before_relaxing_made_from_the_r2scan_host": {"lattice_angstrom": [[11.146, -0.055, -0.08], [-0.055, 11.798, -0.099], [-0.082, -0.099, 11.873]], "positions_angstrom": {"Nb1": [10.47, 2.58, 9.52], "Nb2": [3.68, 3.13, -0.03], "Nb3": [6.65, 0.6, 6.44], "Nb4": [0.26, 9.41, 7.47], "Nb5": [9.34, 5.57, 2.59], "Nb6": [10.39, 7.79, 9.98], "Nb7": [5.37, 7.51, 9.48], "Nb8": [9.34, 8.76, 0.7], "Nb9": [3.93, 10.33, 2.14], "Nb10": [6.55, 10.57, 11.23], "Nb11": [3.1, 10.38, 9.17], "Nb12": [10.72, 11.57, 2.55], "Nb13": [5.12, 1.11, 9.78], "Nb14": [1.64, 2.27, 4.47], "Nb15": [2.14, 8.48, 4.59], "Nb16": [8.11, 5.39, 8.42], "Nb17": [1.86, 1.75, 8.07], "Nb18": [5.87, 4.78, 1.79], "Nb19": [5.63, 8.73, 5.91], "Nb20": [1.47, 5.82, 3.43], "Nb21": [4.78, 4.15, 8.22], "Nb22": [3.64, 6.84, 0.79], "Nb23": [1.7, 0.52, 11.79], "Nb24": [6.46, 5.13, 5.18], "Nb25": [0.69, 5.01, 11.75], "Nb26": [6.64, 7.96, 3.22], "Nb27": [9.17, 11.28, 8.78], "Nb28": [8.69, 2.43, 3.81], "Nb29": [9.97, 0.53, 5.99], "Nb30": [5.19, 1.92, 3.35], "O31": [2.79, 11.34, 1.15], "O32": [0.78, 3.27, 8.57], "O33": [10.88, 1.05, 7.68], "O34": [3.73, 1.15, 11.25], "O35": [7.71, 8.61, 1.93], "O36": [5.5, 10.5, 0.78], "O37": [5.22, 9.15, 3.36], "O38": [7.05, 2.05, 2.93], "O39": [9.3, 6.78, 8.54], "O40": [10.98, 8.51, 11.62], "O41": [3.54, 8.6, 1.35], "O42": [7.61, 10.67, 9.28], "O43": [3.34, 0.56, 8.66], "O44": [4.88, 2.85, 1.57], "O45": [8.71, 8.02, 10.79], "O46": [10.67, 11.26, 4.52], "O47": [3.74, 8.68, 8.97], "O48": [4.46, 7.05, 11.06], "O49": [5.46, 6.65, 2.04], "O50": [0.68, 8.82, 5.71], "O51": [0.25, 0.19, 0.81], "O52": [9.5, 3.63, 2.65], "O53": [5.95, 8.1, 7.56], "O54": [1.2, 4.05, 4.24], "O55": [2.27, 4.12, 11.06], "O56": [5.87, 1.33, 8.02], "O57": [7.53, 4.72, 1.22], "O58": [9.52, 0.96, 10.0], "O59": [4.6, 4.92, 0.31], "O60": [10.79, 3.33, 11.17], "O61": [5.64, 4.2, 3.63], "O62": [5.65, 6.83, 4.95], "O63": [2.4, 6.55, 4.9], "O64": [10.42, 2.09, 4.99], "O65": [6.57, 4.01, 8.55], "O66": [7.74, 6.12, 3.52], "O67": [3.76, 8.74, 5.72], "O68": [7.66, 5.62, 6.64], "O69": [9.22, 3.83, 8.86], "O70": [1.75, 1.43, 6.16], "O71": [8.4, 0.6, 7.42], "O72": [2.17, 2.29, 0.83], "O73": [9.35, 0.8, 2.59], "O74": [4.86, 10.95, 9.82], "O75": [3.19, 3.01, 7.8], "O76": [5.92, 10.69, 6.22], "O77": [4.64, 3.03, 10.05], "O78": [1.69, 10.52, 7.75], "O79": [6.51, 0.75, 10.94], "O80": [1.98, 6.66, 0.03], "O81": [2.07, 10.57, 10.63], "O82": [9.48, 6.91, 1.29], "O83": [2.92, 5.59, 2.27], "O84": [1.12, 1.07, 3.18], "O85": [2.67, 10.02, 3.59], "O86": [4.35, 5.82, 8.65], "O87": [4.84, 0.18, 3.02], "O88": [6.87, 6.36, 9.53], "O89": [1.31, 7.75, 3.05], "O90": [8.31, 10.37, 0.1], "O91": [0.3, 5.17, 1.65], "O92": [8.21, 0.77, 5.09], "O93": [1.15, 1.26, 10.05], "O94": [5.22, 4.37, 6.32], "O95": [7.29, 8.69, 4.86], "O96": [10.28, 9.82, 2.03], "O97": [6.2, 8.87, 10.42], "O98": [3.42, 2.43, 4.03], "O99": [10.58, 6.01, 3.82], "O100": [10.81, 5.98, 10.52], "O101": [10.35, 9.77, 9.21], "O102": [9.87, 10.46, 6.92], "O103": [5.71, 1.64, 5.25], "O104": [7.9, 3.68, 4.92], "O105": [0.57, 7.92, 8.5], "B106": [2.88, 5.25, 7.08]}}, "gap_in_hse06_ev": 4.3, "gap_in_r2scan_ev": 3.21, "levels": [{"charges": "+3/+2", "above_valence_edge_in_hse06_ev": 3.63, "below_conduction_edge_in_hse06_ev": 0.67, "above_valence_edge_in_r2scan_ev": 2.94, "notes_on_hse06": ["Here the spin changes on the atoms beside the B, and hardly on the B itself."]}, {"charges": "+2/+1", "above_valence_edge_in_hse06_ev": 4.0, "below_conduction_edge_in_hse06_ev": 0.3, "above_valence_edge_in_r2scan_ev": 3.09, "notes_on_hse06": ["Here the spin changes on the atoms beside the B, and hardly on the B itself."]}], "vertical_levels": [{"from_charge": "+2", "to_charge": "+3", "above_valence_edge_in_hse06_ev": 2.31, "below_conduction_edge_in_hse06_ev": 1.99}, {"from_charge": "+1", "to_charge": "+2", "above_valence_edge_in_hse06_ev": 2.54, "below_conduction_edge_in_hse06_ev": 1.76}], "states_in_hse06": [{"charge": "+3", "unpaired_electrons": 0, "lowest_of_the_charges_tried_at_fermi_levels": "below 3.63 eV", "formation_energy_in_r2scan_ev": -9.36, "correction_included_in_hse06_ev": 0.38, "bonds_of_the_added_B": "O at 1.33, O at 1.40, O at 1.41 Å", "unpaired_electrons_tried_in_either_method": [0], "starts": {"HSE06": 1, "r²SCAN": 11}, "largest_force_ev_per_angstrom": 0.015, "relaxed_positions_of_atoms_that_moved_over_0.15_angstrom": {"Nb4": [0.12, 9.3, 7.21], "Nb5": [9.18, 5.85, 2.35], "Nb6": [10.25, 7.8, 9.84], "Nb7": [4.97, 7.47, 9.46], "Nb8": [9.39, 8.62, 0.65], "Nb10": [6.48, 10.37, 11.17], "Nb11": [2.98, 10.47, 9.12], "Nb15": [2.59, 8.3, 4.86], "Nb16": [7.85, 5.13, 8.41], "Nb17": [1.88, 1.91, 8.08], "Nb19": [5.9, 8.75, 6.11], "Nb20": [1.41, 5.46, 2.8], "Nb21": [4.84, 4.21, 8.46], "Nb25": [0.73, 5.06, 11.55], "O35": [8.3, 7.8, 2.21], "O36": [5.28, 10.51, 0.53], "O37": [5.61, 9.24, 2.83], "O39": [8.99, 6.33, 9.06], "O41": [3.62, 8.49, 1.23], "O42": [7.76, 10.54, 9.42], "O48": [3.95, 6.81, 10.9], "O50": [0.95, 8.8, 5.58], "O51": [0.26, 0.35, 0.85], "O52": [9.32, 3.93, 2.91], "O53": [5.99, 7.93, 7.72], "O54": [1.26, 4.12, 4.11], "O55": [2.35, 4.31, 11.1], "O56": [5.87, 1.17, 8.13], "O57": [7.49, 4.85, 1.32], "O59": [4.78, 4.92, 0.29], "O60": [10.66, 3.59, 10.9], "O61": [5.54, 4.2, 3.79], "O62": [5.73, 7.09, 4.91], "O63": [3.11, 6.8, 6.03], "O65": [6.39, 3.63, 7.83], "O66": [7.59, 5.97, 3.73], "O67": [4.16, 9.14, 5.78], "O69": [8.96, 3.55, 8.69], "O70": [1.82, 1.64, 6.18], "O73": [9.36, 0.98, 2.64], "O75": [3.29, 3.13, 7.96], "O76": [6.29, 10.67, 6.46], "O77": [4.82, 3.09, 10.11], "O78": [1.62, 10.23, 7.78], "O79": [6.53, 0.59, 10.96], "O80": [1.74, 6.58, 0.8], "O81": [2.03, 10.71, 10.59], "O82": [9.74, 6.58, 0.73], "O83": [3.15, 5.12, 2.2], "O85": [2.94, 9.69, 3.57], "O86": [3.84, 5.97, 8.18], "O88": [6.12, 5.66, 9.29], "O89": [2.1, 7.14, 3.54], "O90": [7.99, 10.0, 0.35], "O91": [0.36, 4.62, 1.47], "O92": [8.21, 0.92, 5.19], "O93": [1.17, 1.44, 10.09], "O94": [4.84, 5.08, 6.36], "O95": [7.4, 8.87, 4.83], "O96": [10.17, 9.92, 1.9], "O97": [5.99, 8.59, 10.43], "O99": [10.68, 6.23, 3.26], "O100": [11.39, 6.29, 10.24], "O103": [5.62, 1.45, 5.27], "O104": [7.74, 3.66, 5.12], "O105": [-0.21, 7.71, 7.99], "B106": [3.89, 6.01, 6.77]}}, {"charge": "+2", "unpaired_electrons": 1, "carriers": "on or beside the defect", "lowest_of_the_charges_tried_at_fermi_levels": "above 3.63 eV and below 4.00 eV", "formation_energy_in_r2scan_ev": -6.42, "correction_included_in_hse06_ev": 0.23, "bonds_of_the_added_B": "O at 1.32, O at 1.40, O at 1.41 Å", "atoms_with_most_spin": [{"atom": "Nb21", "spin": 0.73, "from_the_added_atom_angstrom": 2.6, "bonds": "O at 1.98, O at 1.98, O at 2.04, O at 2.10, O at 2.18, O at 2.18 Å"}], "other_minima": [{"uncorrected_energy_over_this_in_hse06_ev": 0.09, "unpaired_electrons": 1}], "unpaired_electrons_tried_in_either_method": [1], "starts": {"HSE06": 3, "r²SCAN": 21}, "largest_force_ev_per_angstrom": 0.02, "relaxed_positions_of_atoms_that_moved_over_0.15_angstrom": {"Nb1": [10.3, 2.63, 9.3], "Nb2": [3.84, 3.2, 0.02], "Nb4": [0.16, 9.36, 7.26], "Nb5": [9.06, 5.78, 2.35], "Nb6": [10.26, 7.82, 9.85], "Nb7": [4.99, 7.41, 9.46], "Nb8": [9.34, 8.58, 0.66], "Nb10": [6.47, 10.38, 11.12], "Nb15": [2.48, 8.35, 4.82], "Nb16": [7.87, 5.26, 8.19], "Nb18": [5.9, 4.76, 2.04], "Nb19": [5.89, 8.78, 6.13], "Nb20": [1.34, 5.43, 2.83], "Nb22": [3.63, 6.68, 0.89], "Nb24": [6.33, 5.04, 5.4], "Nb25": [0.75, 5.03, 11.52], "Nb26": [6.65, 7.83, 3.37], "Nb28": [8.67, 2.58, 3.89], "O32": [0.64, 3.32, 8.43], "O35": [8.23, 7.81, 2.26], "O36": [5.28, 10.49, 0.5], "O37": [5.57, 9.16, 2.87], "O39": [9.02, 6.42, 8.91], "O41": [3.61, 8.48, 1.23], "O42": [7.8, 10.55, 9.42], "O48": [4.01, 6.79, 10.92], "O49": [5.33, 6.62, 2.14], "O50": [0.88, 8.93, 5.55], "O51": [0.3, 0.35, 0.83], "O52": [9.32, 3.87, 2.79], "O53": [6.0, 7.96, 7.72], "O55": [2.39, 4.3, 11.06], "O59": [4.77, 4.94, 0.4], "O60": [10.64, 3.6, 10.82], "O61": [5.51, 4.13, 3.9], "O63": [2.85, 6.9, 6.11], "O65": [6.37, 4.02, 7.17], "O66": [7.38, 5.81, 3.53], "O67": [4.15, 9.06, 5.7], "O68": [7.8, 5.92, 6.47], "O69": [8.88, 3.61, 8.57], "O72": [2.29, 2.39, 0.79], "O74": [4.91, 10.91, 9.62], "O75": [3.2, 3.08, 7.97], "O76": [6.18, 10.7, 6.53], "O77": [4.81, 3.12, 10.06], "O78": [1.67, 10.31, 7.78], "O79": [6.52, 0.6, 10.91], "O80": [1.74, 6.57, 0.75], "O81": [2.11, 10.71, 10.61], "O82": [9.63, 6.57, 0.76], "O83": [3.09, 5.18, 2.28], "O85": [2.89, 9.72, 3.54], "O86": [3.78, 6.05, 8.2], "O88": [6.19, 5.67, 9.13], "O89": [1.96, 7.16, 3.55], "O90": [7.97, 9.98, 0.31], "O91": [0.4, 4.57, 1.42], "O93": [1.22, 1.4, 10.08], "O94": [4.42, 5.04, 6.29], "O96": [10.13, 9.9, 1.89], "O97": [6.01, 8.59, 10.4], "O99": [10.59, 6.15, 3.24], "O100": [11.35, 6.27, 10.25], "O103": [5.6, 1.44, 5.26], "O104": [7.8, 3.67, 5.06], "O105": [-0.07, 7.76, 8.03], "B106": [3.62, 6.07, 6.8]}}, {"charge": "+1", "unpaired_electrons": 0, "carriers": "on or beside the defect", "lowest_of_the_charges_tried_at_fermi_levels": "above 4.00 eV", "formation_energy_in_r2scan_ev": -3.33, "correction_included_in_hse06_ev": 0.12, "bonds_of_the_added_B": "O at 1.31, O at 1.39, O at 1.42 Å", "other_minima": [{"uncorrected_energy_over_this_in_hse06_ev": -0.19, "unpaired_electrons": 2, "carriers": "some trapped elsewhere in the film"}, {"uncorrected_energy_over_this_in_hse06_ev": 0.04, "unpaired_electrons": 2, "carriers": "some trapped elsewhere in the film"}], "unpaired_electrons_tried_in_either_method": [0, 2], "starts": {"HSE06": 4, "r²SCAN": 43}, "largest_force_ev_per_angstrom": 0.034, "relaxed_positions_of_atoms_that_moved_over_0.15_angstrom": {"Nb1": [10.35, 2.58, 9.27], "Nb2": [3.87, 3.22, 0.04], "Nb4": [0.21, 9.37, 7.26], "Nb5": [9.05, 5.79, 2.36], "Nb7": [4.85, 7.18, 9.42], "Nb8": [9.33, 8.59, 0.66], "Nb9": [3.98, 10.3, 1.97], "Nb10": [6.42, 10.16, 11.02], "Nb15": [2.47, 8.39, 4.75], "Nb16": [7.98, 5.25, 8.17], "Nb17": [2.0, 1.94, 8.11], "Nb18": [5.9, 4.79, 2.08], "Nb19": [5.84, 8.76, 6.16], "Nb20": [1.33, 5.46, 2.79], "Nb21": [4.84, 4.47, 8.47], "Nb22": [3.61, 6.7, 0.95], "Nb24": [6.35, 5.04, 5.45], "Nb25": [0.76, 4.98, 11.52], "Nb26": [6.67, 7.86, 3.41], "Nb28": [8.68, 2.58, 3.92], "O32": [0.63, 3.3, 8.38], "O34": [3.86, 1.29, 11.23], "O35": [8.25, 7.83, 2.3], "O36": [5.27, 10.48, 0.48], "O37": [5.6, 9.19, 2.89], "O38": [7.02, 2.15, 3.04], "O39": [9.16, 6.38, 8.87], "O42": [7.8, 10.5, 9.43], "O47": [3.56, 8.67, 9.05], "O48": [3.88, 6.81, 10.97], "O49": [5.33, 6.65, 2.18], "O50": [0.88, 8.95, 5.53], "O51": [0.32, 0.38, 0.83], "O52": [9.31, 3.88, 2.83], "O53": [5.88, 7.94, 7.75], "O55": [2.42, 4.3, 11.06], "O56": [5.97, 1.44, 8.08], "O59": [4.77, 4.98, 0.44], "O60": [10.67, 3.58, 10.79], "O61": [5.52, 4.14, 3.94], "O62": [5.72, 6.93, 5.04], "O63": [2.82, 6.83, 5.96], "O65": [6.39, 4.08, 7.24], "O66": [7.39, 5.83, 3.54], "O67": [4.1, 9.03, 5.71], "O68": [7.84, 5.94, 6.46], "O69": [8.92, 3.56, 8.55], "O70": [1.83, 1.66, 6.21], "O72": [2.33, 2.42, 0.8], "O73": [9.35, 0.96, 2.61], "O74": [4.93, 10.9, 9.57], "O75": [3.26, 3.18, 8.07], "O76": [6.12, 10.69, 6.53], "O77": [4.9, 3.21, 10.07], "O78": [1.69, 10.35, 7.75], "O79": [6.53, 0.58, 10.86], "O80": [1.72, 6.53, 0.82], "O81": [2.12, 10.76, 10.61], "O82": [9.6, 6.57, 0.76], "O83": [3.11, 5.19, 2.35], "O85": [2.91, 9.75, 3.53], "O86": [3.63, 6.1, 8.13], "O88": [6.36, 5.75, 9.15], "O89": [1.91, 7.23, 3.46], "O90": [7.96, 9.89, 0.29], "O91": [0.38, 4.55, 1.42], "O93": [1.24, 1.46, 10.07], "O94": [4.46, 5.05, 6.35], "O96": [10.14, 9.92, 1.87], "O97": [5.96, 8.49, 10.45], "O99": [10.58, 6.16, 3.25], "O100": [11.41, 6.26, 10.29], "O103": [5.57, 1.46, 5.28], "O104": [7.8, 3.67, 5.11], "O105": [0.06, 7.77, 8.07], "B106": [3.57, 6.05, 6.71]}}], "notes_on_the_results": {"warnings": ["A later check found that this learned potential's quench tends to leave Nb₂O₅ too open. We haven't tested how that affects the defects."]}}